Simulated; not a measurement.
{"formula": "C12H14CoN4O5Se2", "space_group": "P-1", "property": "effective masses", "method": {"name": "r²SCAN+rVV10 without spin–orbit coupling or phonons, as the bare bands' conductivity masses, averaged over each edge's carriers at 300 K", "program": "The DFT code and BoltzTraP2 26.3.1"}, "notes": ["A carrier's mass is the harmonic mean over directions.", "The distance to the next band is the least at one k-point, among the states within 0.1 eV of the edge.", "The moments are held in their order, which a real crystal may have lost at 300 K. Another order, even of nearly the same energy, can halve or double a heavy mass.", "Values are capped at 50 mₑ. A heavier mass is only rough, and the interpolation's noise can make it far too light.", "The remaining notes are on the crystal's structure and ground state.", "Without a U, the gap in r²SCAN+rVV10 of a compound with moments on an open d shell can be several times too narrow.", "r²SCAN+rVV10 can choose the wrong magnetic order, or give one to a crystal that really has none."], "caution": "Some of these results are doubtful; see the notes after them.", "structure": {"cell": {"a": 7.154, "b": 9.688, "c": 11.965, "alpha": 83.69, "beta": 79.9, "gamma": 84.03}, "sites": [["Co", "2i", 0.2352, 0.2099, 0.4673], ["C", "2i", 0.0727, 0.7298, 0.3177], ["C", "2i", 0.0961, 0.0694, 0.2094], ["C", "2i", 0.0843, 0.313, 0.2028], ["C", "2i", 0.1586, 0.0745, 0.0937], ["C", "2i", 0.1503, 0.3221, 0.0876], ["C", "2i", 0.1908, 0.2022, 0.0293], ["C", "2i", 0.2651, 0.21, 0.9069], ["C", "2i", 0.2614, 0.3362, 0.8381], ["C", "2i", 0.3433, 0.0909, 0.8532], ["C", "2i", 0.3293, 0.3413, 0.723], ["C", "2i", 0.4069, 0.0994, 0.7376], ["C", "2i", 0.479, 0.748, 0.7632], ["O", "2i", 0.0162, 0.1795, 0.3753], ["O", "2i", 0.1908, 0.4248, 0.4282], ["O", "2i", 0.2656, 0.6091, 0.5577], ["O", "2i", 0.2664, 0.9895, 0.5112], ["O", "2i", 0.4517, 0.228, 0.5619], ["N", "2i", 0.0314, 0.2254, 0.605], ["N", "2i", 0.0623, 0.1877, 0.262], ["N", "2i", 0.3972, 0.2231, 0.6748], ["N", "2i", 0.4343, 0.2151, 0.3261], ["H", "2i", 0.0531, 0.4022, 0.252], ["H", "2i", 0.0734, -0.0254, 0.2647], ["H", "2i", 0.1595, 0.9394, 0.5528], ["H", "2i", 0.1611, 0.6804, 0.5764], ["H", "2i", 0.1835, -0.0239, 0.0561], ["H", "2i", 0.1744, 0.4249, 0.0454], ["H", "2i", 0.2039, 0.4928, 0.4824], ["H", "2i", 0.2565, 0.4636, 0.3553], ["H", "2i", 0.207, 0.4343, 0.8719], ["H", "2i", 0.3558, -0.0115, 0.8993], ["H", "2i", 0.3714, 0.6594, 0.5154], ["H", "2i", 0.3658, 0.9192, 0.4823], ["H", "2i", 0.3279, 0.4362, 0.666], ["H", "2i", 0.4634, 0.0104, 0.6914], ["Se", "2i", 0.232, 0.6684, 0.1989], ["Se", "2i", 0.3519, 0.7001, 0.9006]], "relaxed_in": "r²SCAN+rVV10", "starting_structure": "a measured one from the Crystallography Open Database"}, "values": {"electron_mass_mₑ": 7.9, "electron_masses_by_direction_mₑ": {"at 6° from c": 3.6, "at 4° from [1−10]": 12, "at 22° from [110]": "over 50"}, "electron_density_of_states_mass_mₑ": 7.3, "effective_density_of_conduction_states_at_300_K_per_cm3": 5e+20, "distance_to_the_next_conduction_band_of_its_spin_eV": 0.0, "hole_mass_mₑ": "over 50", "hole_masses_by_direction_mₑ": {"at 3° from a": 27, "at 9° from the normal to the ab plane": "over 50", "at 10° from b": "over 50"}, "hole_density_of_states_mass_mₑ": 14, "effective_density_of_valence_states_at_300_K_per_cm3": 1.3e+21, "distance_to_the_next_valence_band_of_its_spin_eV": 0.01}, "ground_state": {"method": "r²SCAN+rVV10", "program": "dft", "energy_above_hull_meV_per_atom": 312, "magnetic_order": "antiferromagnetic"}, "notes_on_the_results": {"notes": ["Electrons: 3.63 mₑ at 6° from c, 11.6 at 4° from [1−10] and 57 at 22° from [110], with a harmonic mean of 7.90. Their density-of-states mass, with all bands and valleys, is 7.35 mₑ. At the edge's own wavevector, the next band of its spin lies 0.09 eV higher. Among the states within 0.1 eV of the edge, that vertical distance falls to zero.", "Holes: 26.6 mₑ at 3° from a, 150 at 9° from the normal to the ab plane and 280 at 10° from b, with a harmonic mean of 63. Their density-of-states mass, with all bands and valleys, is 13.9 mₑ. At the edge's own wavevector, the next band of its spin lies 0.01 eV lower. Among the states within 0.1 eV of the edge, that vertical distance is no smaller.", "The gap of these bands, 1.34 eV, is well under HSE06's, 2.29, but HSE06 can overstate the gaps of such compounds, so either may be the nearer.", "The magnetic cell is twice as large as the crystal's primitive cell. That folds the bands, so the next band can be the same one, brought from another wavevector."], "on_the_method": {"known_error": "We have no test on magnets or on bands as narrow as its electrons' and holes', whose masses depend strongly on the functional, and whose real carriers often hop as small polarons."}}, "run_times": {"this_property": ["r²SCAN+rVV10 single point with band energies, 9 runs (152 atoms, 30 k-points, spin-polarised): from 2.9 min (bands at 1 k-point) to 13 min (bands at 160 k-points) on 16 vCPUs (AMD EPYC), summing to 85 min.", "BoltzTraP2, band interpolation and Boltzmann transport (152 atoms, 28 bands, 410 irreducible k-points): 6 s on 4 vCPUs (Intel Xeon).", "Together these used 23 vCPU-hours."]}}